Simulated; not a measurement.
{"formula": "Na4BaCl6", "space_group": "Cmcm", "property": "lattice thermal conductivity", "of": {"temperature_K": 600}, "method": {"name": "the phonons' Boltzmann equation with three-phonon, four-phonon and isotope scattering, and wave-like tunnelling between branches, on forces from r²SCAN+rVV10", "program": "The DFT code, phono3py 4.13 and FourPhonon 1.3, with our own scripts for the force constants", "known_error": "In our tests near 300 K, some in PBEsol, crystals that were too anharmonic for this method or had imaginary modes came out at 0.3 to 4 times the measured value."}, "notes": ["The crystal is taken as perfectly ordered, and any mixing of its elements on one kind of site, as in a solid solution, would usually lower the conductivity, and greatly if their masses differ widely.", "An element's sites are numbered in the order in which the structure lists them.", "Wavevectors q are in the reciprocal axes of the conventional cell.", "The remaining notes are on the crystal's structure and ground state.", "The gap of a halide in r²SCAN+rVV10 is typically 25 to 35% too narrow, by our tests."], "caution": "Some of these results are doubtful; see the notes after them.", "structure": {"cell": {"a": 4.11, "b": 12.908, "c": 19.952}, "sites": [["Na", "8f", 0, 0.0937, 0.1232], ["Na", "8f", 0, 0.3612, 0.0385], ["Ba", "4c", 0, 0.8391, 0.25], ["Cl", "4a", 0, 0, 0], ["Cl", "4c", 0, 0.166, 0.25], ["Cl", "8f", 0, 0.2685, 0.5881], ["Cl", "8f", 0, 0.4541, 0.1598]], "relaxed_in": "r²SCAN+rVV10", "starting_structure": "a calculated one from the Alexandria database"}, "values": {"conductivity_W_per_m_K": null}, "ground_state": {"method": "r²SCAN+rVV10", "program": "dft", "energy_above_hull_meV_per_atom": 28, "magnetic_order": "none"}, "notes_on_the_results": {"notes": ["The conductivity isn't settled, since in displacements as large as thermal motion's at 600 K the cubic forces are 38.8% of the harmonic ones, and we trust force constants of the lattice at rest only up to 30%. The fitted force constants give no imaginary phonon.", "Its phonons' widths are on average 13.0% of their frequencies, where we trust this perturbation theory only up to 8%. Without four-phonon scattering, whose calculated rates are unsure once they are so high, the mean width would be 5.7%. The solution itself came to 0.71 W/(m K), as a mean over directions. That and the figures below may be far off, and count as no values. In our tests, crystals that were too anharmonic mostly came out at 0.4 to 0.9 times their measured conductivities, but CuI at 4 times. The force constants were fitted to the forces in 64 randomly displaced supercells, with Born charges found by perturbation theory with r²SCAN.", "By direction, the solution came to 0.87 W/(m K) along a, 0.62 along b and 0.65 along c.", "The heat capacity is 1.70 MJ/(m³ K). In displacements as large as classical thermal motion's, the cubic forces are 39% of the harmonic ones. The strongest bonds set that figure, which says little of a loosely held atom. Over all the modes, most of which carry little heat, the phonons' widths are on average 13.0% of their frequencies, and would be 5.7% without four-phonon scattering. Four-phonon collisions make 27% of the scattering of those that carry the heat.", "Half of the heat is carried by phonons below 52 cm⁻¹, and nine tenths below 136, in a spectrum that reaches 270. Half is carried by free paths of over 2.2 nm, in modes that hold 1.8% of the heat capacity. Half is carried by phonons that are faster than 1.8 km/s, and half by those that live longer than 1.4 ps. These medians follow whichever modes still carry the heat, so more scattering can raise them.", "By frequency, in steps of 20 cm⁻¹ from zero, the shares of the heat are 8, 34, 12, 12, 13, 7, 4, 3 and 1%, with 5% above 180. By branch, counted from the lowest at each wavevector, the first 6 carry 18, 11, 12, 3, 7 and 4%, and the other 60 together 45%.", "These are the 8 modes with the largest shares of the heat on this mesh of 234 wavevectors, each with its number of equivalent wavevectors, its frequency, speed and lifetime, and their joint share: branch 3 at q = (1/13, 0, 0), ×2, 27 cm⁻¹, 4.2 km/s, 7.6 ps, 4.2%; branch 1 at q = (1/13, 1/3, 0), ×4, 21 cm⁻¹, 1.9 km/s, 15 ps, 3.6%; branch 3 at q = (0, 0, 1/3), ×2, 23 cm⁻¹, 3.8 km/s, 6.8 ps, 2.7%; branch 1 at q = (1/13, 1/3, 1/3), ×8, 23 cm⁻¹, 1.7 km/s, 7.0 ps, 2.4%; branch 3 at q = (0, 1/3, 0), ×2, 29 cm⁻¹, 2.9 km/s, 5.4 ps, 2.1%; branch 1 at q = (1/13, 0, 1/3), ×4, 20 cm⁻¹, 2.3 km/s, 7.1 ps, 2.1%; branch 2 at q = (0, 0, 1/3), ×2, 14 cm⁻¹, 2.4 km/s, 12 ps, 1.9%; branch 1 at q = (1/13, 0, 0), ×2, 15 cm⁻¹, 2.4 km/s, 9.3 ps, 1.6%. The modes nearest Γ also stand for the longer waves that the mesh misses, so their shares, and those of the lowest frequencies, depend on the mesh. The four-phonon rates are sampled at random, so the lifetime and share of a mode that is scattered mostly that way can be far off.", "It would be 26% higher without four-phonon scattering, the same with one isotope of each element, and the same by relaxation times, which treat every collision as resisting the flow. Tunnelling between modes gives 50% of it, or 0.36 W/(m K), which is left out of the shares of the heat above. Our own correction for the longest sound waves, which phono3py's mesh samples poorly, gives 6% of the conductivity. In grains of 100 nm, whose walls scatter every phonon, it is 0.69 W/(m K), or 97% as much. That includes 0.36 W/(m K) of tunnelling, which was calculated again with the walls' scattering added to the modes' widths. Of the heat in those grains, tunnelling aside, half is carried below 58 cm⁻¹ and nine tenths below 140, and the lowest three branches carry 37%. With tunnelling, the conductivity within such a grain is 0.83 W/(m K) along a, 0.59 along b and 0.63 along c. Tunnelling isn't calculated again for the mean values without four-phonon scattering and with one isotope of each element, but is held at 0.36 W/(m K).", "By the fitted force constants, the lowest optical mode at Γ is 35 cm⁻¹, moving the atoms mostly along b, with 61% of its kinetic energy on Cl (29% on Cl3 and 16% on Cl4), 29% on Na (20% on Na2) and 10% on Ba; and the lowest mode of the waves that double the cell, at q = (0, 0, 1/2), is 20 cm⁻¹, moving the atoms mostly along b, with 48% of its kinetic energy on Cl (16% on Cl4 and 16% on Cl3), 32% on Ba and 20% on Na (10% on Na2 and 10% on Na1). Under 40 cm⁻¹ the fit can be off by tens of cm⁻¹, and can hide a weak instability. A mode can be low because its atoms are heavy, so these shares needn't show which atom is held most loosely.", "At 600 K its phonons are strongly damped. Heat then also shifts their frequencies, which is left out, and can change the value by a third or more.", "A separate calculation of its harmonic spectrum, by frozen waves, found no imaginary mode at its own wavevectors."]}, "run_times": {"this_property": ["Drawing of randomly displaced supercells: 2 s on 4 vCPUs (AMD EPYC).", "r²SCAN+rVV10 single point, 68 runs: from 8 s (66 atoms, 3 k-points) to 35 s (110 atoms, 3 k-points) on 16 vCPUs (Intel Xeon), summing to 18 min.", "r²SCAN DFPT permittivity and Born charges with their ground state (22 atoms, 24 k-points, further k-points of its own for the field's response): 23 s on 16 vCPUs (Intel Xeon).", "phono3py and FourPhonon, phonon Boltzmann transport with three-phonon scattering and randomly sampled four-phonon processes, after a fit of force constants to given forces (22 atoms, 234 three-phonon q-points): 4.4 min on 16 vCPUs (Intel Xeon).", "Together these used 6.1 vCPU-hours."]}}